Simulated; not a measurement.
{"formula": "GeSi2O6", "space_group": "C2/c", "property": "point defect", "of": {"defect": "F on O's site", "site": ["O", "8f", 0.1145, 0.1161, 0.5543]}, "method": {"name": "r²SCAN supercell at one k-point, searched from several starting structures in PBEsol, corrected for its size, and set against HSE06's band edges", "program": "VASP 6.6.1, with our DFT code for the band edges and the permittivity, and pydefect 0.10.1 for the correction"}, "notes": ["The remaining notes are on the crystal's structure and ground state.", "The gap in r²SCAN is typically 20 to 30% too narrow, by our tests."], "caution": "Some of these results are doubtful; see the notes after them.", "values": {"host_band_gap_eV": 6.63, "stable_charges": [1, 0, -1], "transition_levels": [{"charges": "+1/0", "above_valence_band_eV": 3.94, "below_conduction_band_eV": 2.69}, {"charges": "0/-1", "above_valence_band_eV": 4.41, "below_conduction_band_eV": 2.22}], "formation_energy_with_fermi_level_at_valence_band_top_eV": {"+1": -2.12, "0": 1.82, "-1": 6.23}, "formation_energy_with_fermi_level_in_mid_gap_eV": 1.19, "growth_for_these_energies": {"favours_the_defect": "most", "chemical_potentials_from_elements_at_0_K_eV": {"F": -3.36, "O": -2.73}, "in_equilibrium_with": ["the phases into which the crystal would decompose, in its place", "elemental Ge", "solid GeO₂ from the Materials Project", "solid SiO₂ from the Materials Project", "solid SiOF₂ from our own calculations"]}, "unpaired_electrons": {"+1": 0, "0": 1, "-1": 0}, "capture_of_a_carrier": {"charge_before": 0, "captures": "hole", "zero_phonon_line_eV": 3.94, "relaxation_energy_eV": 2.38, "mean_phonon_energy_meV": 56, "huang_rhys_factor": 42.3, "classical_barrier_to_nonradiative_capture_eV": 0.26, "emission_peak_if_radiative_eV": 1.56, "emission_width_at_300_K_eV": 0.97}}, "structure": {"cell": {"a": 10.458, "b": 10.718, "c": 5.202, "beta": 120.38}, "sites": [["Ge", "4e", 0, 0.2088, 0.25], ["Si", "8f", 0.2117, 0.4201, 0.2928], ["O", "8f", 0.1145, 0.1161, 0.5543], ["O", "8f", 0.1092, 0.297, 0.1539], ["O", "8f", 0.1745, 0.4807, 0.5319]], "relaxed_in": "r²SCAN", "starting_structure": "a calculated one from the Alexandria database"}, "ground_state": {"method": "r²SCAN", "program": "our DFT code", "energy_above_hull_meV_per_atom": 42, "magnetic_order": "none"}, "notes_on_the_results": {"notes": ["Charges from +1 to −1 were calculated, in a supercell of 72 atoms whose images lie 10.5 Å apart. There, at one mean-value k-point, away from Γ, VASP relaxed 14 defect structures with PBEsol, and then, with r²SCAN, the best at each charge that the defect held. A relaxation stops, often at its first step in the second functional, once it is predicted to gain under 4 meV more in the first or 8 meV in the second, and that gain is counted. One that runs out of steps may have up to 50 meV left. The size correction (after Kumagai and Oba) uses a static permittivity of 3.7 to 5.1 by axis. Of three sites it is on the one that is lowest at a charge of +1, by 0.09 and 0.35 eV in PBEsol. Its other charges were started only there, and on another site its levels may differ.", "Aligned by the mean electrostatic potential, HSE06's valence-band top lies 0.87 eV below r²SCAN's, and its conduction-band bottom 0.35 eV above r²SCAN's, whose gap is 5.41 eV with the supercell's settings. Unless it is said below, a deep level stays put while those edges move, so its depth changes by that edge's shift.", "At a charge of +1, it has 1 Si at 1.73 Å and 1 Ge at 1.94 Å, where O had 1 Si at 1.62 Å and 1 Ge at 1.74 Å. At a charge of 0, with one unpaired electron and 51% of the atoms' spin on one Ge, it has 1 Si at 1.61 Å, where O had 1 Si at 1.62 Å and 1 Ge at 1.74 Å (of which 1 Ge is now 2.54 Å away), and lies 0.6 Å off the site. At a charge of −1, it has 1 Si at 1.66 Å, where O had 1 Si at 1.62 Å and 1 Ge at 1.74 Å (of which 1 Ge is now 2.73 Å away), and lies 1.4 Å off the site.", "These energies put the crystal 42 meV per atom above its competing phases of other formulas, so it is taken as level with them, which narrows the chemical potentials' range or fixes them.", "At a charge of 0 the defect can capture a hole from the valence-band top, which frees 3.94 eV. The atoms then move, by 6.2 amu^½ Å in mass-weighted distance, and give 2.38 eV to phonons, so the emission peaks at 1.56 eV. Of that relaxation, 0.33 eV is the correction for the cell's size, mostly for the ions' polarisation beyond it. The motion and its forces are only those within the cell. By the forces that set off that motion, the phonons' mean energy is 56 meV, and so the Huang–Rhys factor is 42. That makes the band 0.86 eV wide at half its height in the cold, and 0.97 eV at 300 K. The two states' parabolas cross 0.26 eV up, which is the classical barrier to capture without light. Any error in HSE06's gap passes into these energies. Stiff modes rule the phonons' mean energy, so the Huang–Rhys factor is a lower bound. The hole is taken from its band's edge, though by this method it first traps itself in this crystal, by 0.71 eV, which would lower the zero-phonon line by as much. In our tests in GaN, this method's emission peaks were 0.15 to 0.9 eV too low.", "F₂ and O₂ are taken as no richer than at 1000 K and 1 bar, and all else is at 0 K. With the Fermi level less than 2.12 eV above the valence-band top, or less than 0.40 eV below the conduction-band bottom, its energy is below zero, so it would form until it had pushed the Fermi level back.", "Only the nearest neighbours are listed, so longer bonds may be left out. HSE06 often makes so wide a gap too narrow, by a few tenths of an eV or, in the widest, by over 2 eV, so levels may lie further from one edge or both than is given, and one just inside the true gap may be missed. The edges' error also passes into the formation energies of charged states, and of those with a shallow or localised carrier.", "The remaining notes are on the crystal's structure and ground state.", "The crystal's relaxation moved far from the starting structure."], "on_the_method": {"known_error": "Twenty donors' levels were 0.15 eV from measured ones on average, but the seven deeper than 0.1 eV were 0.4 off and the worst 1.4; formation energies were 0.5 eV off for Schottky and Frenkel pairs, nearly all in halides, and a like calculation of neutral oxygen vacancies was 0.8 eV off."}}, "run_times": {"this_property": ["Our DFT code, r²SCAN single point (18 atoms, 45 k-points): 8 s on 4 vCPUs (Intel Xeon 6975P-C).", "Our DFT code, HSE06 single point (18 atoms, 24 k-points): 36 s on 16 vCPUs (AMD EPYC).", "Our DFT code, r²SCAN single point with band energies (18 atoms, 90 k-points, bands at 4 k-points): 16 s on 4 vCPUs (AMD EPYC).", "Our DFT code, r²SCAN DFPT Γ-point phonons, permittivity and Born charges with their ground state (18 atoms, 45 k-points, further k-points of its own for the field's response): 29 s on 16 vCPUs (AMD EPYC).", "pydefect, finite-size charge corrections, 15 runs: 2 to 4 s each on 4 vCPUs (Intel Xeon), summing to 33 s.", "Its runs, timed or not, include those on the perfect crystal, and any on an element, but not those behind its hull of competing phases."]}}